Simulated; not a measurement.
{"formula": "C12H10Cl2N6S2Zn", "space_group": "C2/c", "property": "electric field gradients and quadrupole couplings", "method": {"name": "r²SCAN+rVV10", "program": "dft", "known_error": "In our tests on 74 crystals, 83 quadrupole couplings of various elements lay typically 10% from the measured ones, and within 25% four times in five, though small ones can be far off."}, "notes": ["The gradients are for atoms at rest. Vzz is the tensor's principal value of largest size. A coupling is the size of eQVzz/h, for the isotope's tabulated quadrupole moment Q (Stone, IAEA, INDC(NDS)-0833, 2021). A site's number counts its element's sites in the structure's order.", "Our tests had no ²H, and no ¹⁴N in a molecule. Where water or a CH₃, NH₃ or NH₄ group turns, a measured coupling is an average, and can be far smaller.", "The remaining notes are on the crystal's structure and ground state.", "In a crystal of molecules, the gap in r²SCAN+rVV10 was typically 35 to 45% narrower than by G₀W₀ in our tests."], "structure": {"cell": {"a": 27.252, "b": 4.584, "c": 12.326, "beta": 102.48}, "sites": [["Zn", "4e", 0, 0.0673, 0.25], ["C", "8f", 0.097, 0.0275, 0.1968], ["C", "8f", 0.0979, 0.2046, 0.1077], ["C", "8f", 0.1373, 0.0484, 0.2903], ["C", "8f", 0.1377, 0.4053, 0.1096], ["C", "8f", 0.1779, 0.2494, 0.2908], ["C", "8f", 0.1776, 0.4318, 0.1984], ["N", "8f", 0.0563, 0.1638, 0.7013], ["N", "8f", 0.1426, 0.1099, 0.8833], ["N", "8f", 0.213, 0.2375, 0.386], ["H", "8f", 0.0414, 0.2561, 0.6259], ["H", "8f", 0.067, 0.3271, 0.758], ["H", "8f", 0.0679, 0.1921, 0.0342], ["H", "8f", 0.1355, 0.4592, 0.5367], ["H", "8f", 0.2079, 0.4148, 0.6982], ["S", "8f", 0.1947, 0.0067, 0.9633], ["Cl", "8f", 0.0348, 0.3418, 0.3966]], "relaxed_in": "r²SCAN+rVV10", "starting_structure": "a measured one from the Crystallography Open Database"}, "values": {"sites": {"Zn": {"Vzz_1e21_V_per_m2": 1.49, "asymmetry": 0.7, "isotope": "67Zn", "quadrupole_coupling_size_MHz": 4.41, "highest_NQR_line_MHz": 1.23}, "C1": {"Vzz_1e21_V_per_m2": -2.73, "asymmetry": 0.19}, "C2": {"Vzz_1e21_V_per_m2": 2.54, "asymmetry": 0.21}, "C3": {"Vzz_1e21_V_per_m2": -1.92, "asymmetry": 0.69}, "C4": {"Vzz_1e21_V_per_m2": 3.18, "asymmetry": 0.23}, "C5": {"Vzz_1e21_V_per_m2": -2.32, "asymmetry": 0.75}, "C6": {"Vzz_1e21_V_per_m2": 2.24, "asymmetry": 0.44}, "N1": {"Vzz_1e21_V_per_m2": -5.48, "asymmetry": 0.48, "isotope": "14N", "quadrupole_coupling_size_MHz": 2.71, "highest_NQR_line_MHz": 2.36}, "N2": {"Vzz_1e21_V_per_m2": -7.46, "asymmetry": 0.17, "isotope": "14N", "quadrupole_coupling_size_MHz": 3.69, "highest_NQR_line_MHz": 2.92}, "N3": {"Vzz_1e21_V_per_m2": -7.25, "asymmetry": 0.26, "isotope": "14N", "quadrupole_coupling_size_MHz": 3.58, "highest_NQR_line_MHz": 2.92}, "H1": {"Vzz_1e21_V_per_m2": 3.29, "asymmetry": 0.09, "isotope": "2H", "quadrupole_coupling_size_MHz": 0.227, "highest_NQR_line_MHz": 0.176}, "H2": {"Vzz_1e21_V_per_m2": 3.24, "asymmetry": 0.11, "isotope": "2H", "quadrupole_coupling_size_MHz": 0.224, "highest_NQR_line_MHz": 0.174}, "H3": {"Vzz_1e21_V_per_m2": 2.83, "asymmetry": 0.08, "isotope": "2H", "quadrupole_coupling_size_MHz": 0.196, "highest_NQR_line_MHz": 0.151}, "H4": {"Vzz_1e21_V_per_m2": 2.86, "asymmetry": 0.05, "isotope": "2H", "quadrupole_coupling_size_MHz": 0.197, "highest_NQR_line_MHz": 0.151}, "H5": {"Vzz_1e21_V_per_m2": 2.86, "asymmetry": 0.06, "isotope": "2H", "quadrupole_coupling_size_MHz": 0.197, "highest_NQR_line_MHz": 0.151}, "S": {"Vzz_1e21_V_per_m2": 20.0, "asymmetry": 0.04, "isotope": "33S", "quadrupole_coupling_size_MHz": 33.5, "highest_NQR_line_MHz": 16.8}, "Cl": {"Vzz_1e21_V_per_m2": 10.3, "asymmetry": 0.23, "Vzz_axis": "towards a neighbouring Zn", "isotope": "35Cl", "quadrupole_coupling_size_MHz": 20.4, "highest_NQR_line_MHz": 10.3}}}, "ground_state": {"method": "r²SCAN+rVV10", "program": "dft", "energy_above_hull_meV_per_atom": 234, "magnetic_order": "none"}, "notes_on_the_results": {"notes": ["By Löwdin's projections, Cl's p orbital along the axis of Vzz holds 1.81 electrons, and the two across it 1.95 each on average. These counts move charge from anions to cations, so they compare only between sites with like neighbours, and to about 0.03 electron. In our tests an imbalance of under 0.2 electron followed the gradient poorly."]}, "run_times": {"this_property": ["r²SCAN+rVV10 single point with electric field gradients (66 atoms, 60 k-points): 37 s on 16 vCPUs (Intel Xeon).", "r²SCAN+rVV10 single point (66 atoms, 60 k-points): 31 s on 16 vCPUs (AMD EPYC).", "Together these used 18 vCPU-minutes."]}}